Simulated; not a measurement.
{"formula": "Ta2NiS4", "space_group": "P-3m1", "property": "magnetic ground state among collinear orders", "method": {"name": "r²SCAN+rVV10", "program": "dft", "known_error": "On metals of V to Ni other than oxides and halides in our tests, it told rightly whether a magnet has a net moment or is an antiferromagnet in 82 of 96, made strong magnets' net moments 14% too large on average, and gave moments to 13 of 22 that have no magnetic order. Its competing phases and elements may have used any of our builds. Put on one zero, their energies agreed within 0.13 meV per atom in nine of ten, but about one magnetic run in fifty ended in another state."}, "notes": ["The moments are spins alone, and a site's is that within a sphere whose radius is about 0.4 of its atom's shortest bond.", "A label such as S1 counts that element's sites, in the structure's order.", "The values with spin–orbit coupling rest on a further run, with no atom moved and the spins started along c. All the others leave it out.", "Plain r²SCAN's moments in the antiferromagnetic metals that we tested were about right where the measured ones are large, but 1 to 2 μB too high where those are about 2 μB or less. Plain r²SCAN also gives moments, small or large, to many metals that have no magnetic order.", "Without a U, r²SCAN+rVV10 can turn an insulating sulfide or selenide with moments into a metal, as r²SCAN did GaV₄S₈ in our tests, though most such metals had no gap in HSE06 either."], "caution": "Some of these results are doubtful; see the notes after them.", "structure": {"cell": {"a": 3.336, "c": 11.994}, "sites": [["Ni", "1a", 0, 0, 0], ["Ta", "2c", 0, 0, 0.2477], ["S", "2d", "1/3", "2/3", 0.116], ["S", "2d", "1/3", "2/3", 0.3758]], "relaxed_in": "r²SCAN+rVV10", "starting_structure": "a calculated one from the Materials Project"}, "values": {"magnetic_order": "antiferromagnetic", "kind_of_order_is_decided_in_this_method": true, "net_moment_μB_per_formula_unit": 0.0, "site_moments_μB": {"Ni": [0.88, -0.88], "S1": [0.09, -0.09, 0.02, -0.02]}, "with_spin_orbit": {"sizes_of_spin_moments_μB": {"Ni": 0.88}}, "without_it_on_the_same_k_points": {"sizes_of_spin_moments_μB": {"Ni": 0.89}}, "list_of_orders": [{"order": "spins opposed in none of the Ni–Ni pairs at 3.34 Å and all at 11.99 Å", "energy_meV_per_magnetic_atom": -0.8}, {"order": "spins opposed in none of the Ni–Ni pairs at 3.34 Å and half at 11.99 Å", "energy_meV_per_magnetic_atom": -0.6}, {"order": "parallel spins", "energy_meV_per_magnetic_atom": 0}, {"order": "the ground state's order (spins opposed in 1/3 of the Ni–Ni pairs at 3.34 Å and none at 11.99 Å)", "energy_meV_per_magnetic_atom": 2.7}]}, "ground_state": {"method": "r²SCAN+rVV10", "program": "dft", "energy_above_hull_meV_per_atom": 66}, "notes_on_the_results": {"notes": ["By their coarse meshes of k-points, the list's energies can be several meV off.", "Spins are opposed in 1/3 of the Ni–Ni pairs at 3.34 Å. The spins form (100) layers 2.9 Å apart, two up and two down.", "This is the lowest state found from 13 collinear starts. The list's distances and energies, per Ni, are from rougher runs with fewer k-points, on the structure relaxed from parallel spins. With the two compared states relaxed and with the full k-points, this state lies 7.9 meV per Ni below parallel spins. The order that is lowest in the list ends 7.0 meV per Ni above this one. The list leaves out further states, from +16.7 up.", "In its magnetic order, a distortion strains the crystal by up to 0.3% and shifts atoms by up to 0.06 Å, which is averaged out in the structure that is given. Before that averaging, Ni has 6 S at 2.33 to 2.41 Å."]}}